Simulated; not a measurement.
{"formula": "LiSrBrCl2", "space_group": "P2_1/m", "property": "electric field gradients and quadrupole couplings", "method": {"name": "r²SCAN+rVV10", "program": "dft", "known_error": "In our tests on 74 crystals, 83 quadrupole couplings of various elements lay typically 10% from the measured ones, and within 25% four times in five, though small ones can be far off."}, "notes": ["The gradients are for atoms at rest. Vzz is the tensor's principal value of largest size. A coupling is the size of eQVzz/h, for the isotope's tabulated quadrupole moment Q (Stone, IAEA, INDC(NDS)-0833, 2021). A site's number counts its element's sites in the structure's order.", "The remaining notes are on the crystal's structure and ground state.", "The gap of a halide in r²SCAN+rVV10 is typically 25 to 35% too narrow, by our tests."], "caution": "Some of these results are doubtful; see the notes after them.", "values": {"sites": {"Li": {"Vzz_1e21_V_per_m2": -0.085, "asymmetry": 0.79, "isotope": "7Li", "quadrupole_coupling_size_MHz": 0.082, "highest_NQR_line_MHz": 0.045}, "Sr": {"Vzz_1e21_V_per_m2": -1.6, "asymmetry": 0.32, "isotope": "87Sr", "quadrupole_coupling_size_MHz": 11.8, "highest_NQR_line_MHz": 1.95}, "Br": {"Vzz_1e21_V_per_m2": -1.43, "asymmetry": 0.83, "isotope": "79Br", "quadrupole_coupling_size_MHz": 10.7, "highest_NQR_line_MHz": 5.93}, "Cl1": {"Vzz_1e21_V_per_m2": -2.28, "asymmetry": 0.99, "isotope": "35Cl", "quadrupole_coupling_size_MHz": 4.5, "highest_NQR_line_MHz": 2.59}, "Cl2": {"Vzz_1e21_V_per_m2": -1.49, "asymmetry": 0.46, "Vzz_axis": "towards a neighbouring Li", "isotope": "35Cl", "quadrupole_coupling_size_MHz": 2.95, "highest_NQR_line_MHz": 1.52}}}, "structure": {"cell": {"a": 7.608, "b": 4.865, "c": 7.7, "beta": 104.33}, "sites": [["Li", "2e", 0.0016, 0.25, 0.1682], ["Sr", "2e", 0.5737, 0.25, 0.7524], ["Br", "2e", 0.6579, 0.25, 0.1677], ["Cl", "2e", 0.3072, 0.25, 0.4082], ["Cl", "2e", 0.9678, 0.25, 0.8413]], "relaxed_in": "r²SCAN+rVV10", "starting_structure": "a calculated one from the Alexandria database"}, "ground_state": {"method": "r²SCAN+rVV10", "program": "dft", "energy_above_hull_meV_per_atom": 81, "magnetic_order": "none"}, "notes_on_the_results": {"notes": ["By Löwdin's projections, Cl1's p orbital along the axis of Vzz holds 1.87 electrons, and the two across it 1.83 each on average; Cl2's p orbital along the axis of Vzz holds 1.91 electrons, and the two across it 1.89 each on average. These counts move charge from anions to cations, so they compare only between sites with like neighbours, and to about 0.03 electron. In our tests an imbalance of under 0.2 electron followed the gradient poorly.", "Where the asymmetry is near 1, Vzz's sign and axis say little."]}, "run_times": {"this_property": ["r²SCAN+rVV10 single point with electric field gradients (10 atoms, 128 k-points): 21 s on 4 vCPUs (Intel Xeon).", "r²SCAN+rVV10 single point (10 atoms, 128 k-points): 42 s on 4 vCPUs (Intel Xeon).", "Together these used 4.2 vCPU-minutes."]}}